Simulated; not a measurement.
{"formula": "V2CoIrSi2", "space_group": "Pm", "property": "magnetic ground state among collinear orders", "method": {"name": "r²SCAN", "program": "dft", "known_error": "On insulators without a U in our tests, it told rightly whether a magnet has a net moment or is an antiferromagnet in 124 of 135, missed measured ordered moments by 0.4 μB on average, and gave an order to 9 of 22 that really have none. Its competing phases and elements may have used any of our builds. Put on one zero, their energies agreed within 0.13 meV per atom in nine of ten, but about one magnetic run in fifty ended in another state."}, "notes": ["The values leave out spin–orbit coupling.", "r²SCAN puts the magnetic metals Cr, Fe and Co too low in energy beside many of their compounds, so one that has been made can seem unstable, most of all where that element is among its competing phases.", "In an intermetallic compound, boride, carbide or silicide of a transition metal, the gap in r²SCAN can be too wide as well as too narrow."], "structure": {"cell": {"a": 6.819, "b": 3.918, "c": 13.028, "beta": 99.68}, "sites": [["V", "1a", 0, 0, 0], ["V", "1a", 0.237, 0, 0.749], ["V", "1a", 0.4857, 0, 0.5031], ["V", "1a", 0.7448, 0, 0.2402], ["V", "1b", 0.0113, 0.5, 0.5061], ["V", "1b", 0.2445, 0.5, 0.2396], ["V", "1b", 0.5037, 0.5, 0.0068], ["V", "1b", 0.7666, 0.5, 0.7592], ["Co", "1a", 0.1857, 0, 0.5662], ["Co", "1a", 0.6882, 0, 0.0617], ["Co", "1a", 0.9418, 0, 0.8177], ["Co", "1b", 0.1859, 0.5, 0.06], ["Ir", "1a", 0.4328, 0, 0.3093], ["Ir", "1b", 0.4384, 0.5, 0.8161], ["Ir", "1b", 0.688, 0.5, 0.5677], ["Ir", "1b", 0.936, 0.5, 0.3109], ["Si", "1a", 0.1239, 0, 0.3822], ["Si", "1a", 0.3704, 0, 0.1169], ["Si", "1a", 0.6366, 0, 0.8806], ["Si", "1a", 0.8835, 0, 0.632], ["Si", "1b", 0.1209, 0.5, 0.8795], ["Si", "1b", 0.3656, 0.5, 0.6264], ["Si", "1b", 0.624, 0.5, 0.3777], ["Si", "1b", 0.8737, 0.5, 0.1176]], "relaxed_in": "r²SCAN", "starting_structure": "a calculated one from the Open Quantum Materials Database"}, "values": {"magnetic_order": "none", "kind_of_order_is_decided_in_this_method": true, "net_moment_μB_per_formula_unit": 0.0}, "ground_state": {"method": "r²SCAN", "program": "dft", "energy_above_hull_meV_per_atom": 65}, "notes_on_the_results": {"notes": ["No moments survive from a start with parallel spins."]}}